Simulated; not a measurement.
{"series": "surface segregation, as the cover changes (dopant: C; crystal: Ge; face: (110))", "what_changes": "the cover", "about": "These values are gathered from the members' own records, and the series may have further members that aren't given here. A pair of members is compared in the methods that have both. The methods disagree on it if two put it in opposite orders, each by more than any stated margin, and it's otherwise too close to tell if one is within that margin. Signs are counted likewise. A percentage is null where the mean size is within the margin. Agreement between methods doesn't show that they're right.", "quantities": [{"quantity": "the segregation energy from a deep layer to the lowest site in the outermost layer of the atoms that it replaces, with any cover left in place, in eV", "methods_and_checks": ["Plane-wave PAW DFT on slabs in the DFT code, with no zero-point terms. The structures were relaxed with r²SCAN+rVV10, and any other method is a single point on those. This sort of step missed our check against measurements. Against 6 measured segregation enthalpies on Si(001) and Ge(001), r²SCAN+rVV10 was off by 0.29 eV on average (53% of their mean size), and too low in 4. On the same structures the error was 0.30 eV (53%) in HSE06-D3(BJ), 0.26 eV (47%) in rev-vdW-DF2, 0.28 eV (51%) in RPBE. Of 9 differences over 0.3 eV between those cases, r²SCAN+rVV10 had the right sign in 8, and was off by 0.39 eV (72%) on average. The references are all one laboratory's, from growth that may not have reached equilibrium, and no compound was checked. RPBE has no dispersion term, so can put a state that dispersion binds, as it does a large adsorbed molecule, far too high. The methods' agreement is therefore also counted without it. "], "members": [{"member": "Cl", "r²SCAN+rVV10": -0.63, "HSE06-D3(BJ)": -0.75, "rev-vdW-DF2": -0.54, "RPBE": -0.63, "ωB97M-V": -0.71}, {"member": "H", "r²SCAN+rVV10": -1.57, "HSE06-D3(BJ)": -1.7, "rev-vdW-DF2": -1.41, "RPBE": -1.5, "ωB97M-V": -1.63}], "agreement": {"margin": 0.03, "all methods but RPBE": {"on_each_member's_sign": {"agree": 2, "disagree": 0}, "on_each_pair's_order": {"agree": 1, "disagree": 0}}, "all methods": {"on_each_member's_sign": {"agree": 2, "disagree": 0}, "on_each_pair's_order": {"agree": 1, "disagree": 0}}, "HSE06-D3(BJ) against r²SCAN+rVV10": {"on_each_member's_sign": {"agree": 2, "disagree": 0}, "on_each_pair's_order": {"agree": 1, "disagree": 0}, "mean_difference": -0.125, "mean_absolute_difference_as_percent_of_the_mean_size": 11.4, "mean_absolute_difference_in_changes_between_members_as_percent_of_their_mean_size": 1.1}, "rev-vdW-DF2 against r²SCAN+rVV10": {"on_each_member's_sign": {"agree": 2, "disagree": 0}, "on_each_pair's_order": {"agree": 1, "disagree": 0}, "mean_difference": 0.125, "mean_absolute_difference_as_percent_of_the_mean_size": 11.4, "mean_absolute_difference_in_changes_between_members_as_percent_of_their_mean_size": 7.4}, "ωB97M-V against r²SCAN+rVV10": {"on_each_member's_sign": {"agree": 2, "disagree": 0}, "on_each_pair's_order": {"agree": 1, "disagree": 0}, "mean_difference": -0.07, "mean_absolute_difference_as_percent_of_the_mean_size": 6.4, "mean_absolute_difference_in_changes_between_members_as_percent_of_their_mean_size": 2.1}, "RPBE against r²SCAN+rVV10": {"on_each_member's_sign": {"agree": 2, "disagree": 0}, "on_each_pair's_order": {"agree": 1, "disagree": 0}, "mean_difference": 0.035, "mean_absolute_difference_as_percent_of_the_mean_size": 3.2, "mean_absolute_difference_in_changes_between_members_as_percent_of_their_mean_size": 7.4}}}, {"quantity": "the segregation energy from a deep layer to the lowest site in the second outermost layer of the atoms that it replaces, with any cover left in place, in eV", "methods_and_checks": ["Plane-wave PAW DFT on slabs in the DFT code, with no zero-point terms. The structures were relaxed with r²SCAN+rVV10, and any other method is a single point on those. This sort of step missed our check against measurements. Against 6 measured segregation enthalpies on Si(001) and Ge(001), r²SCAN+rVV10 was off by 0.29 eV on average (53% of their mean size), and too low in 4. On the same structures the error was 0.30 eV (53%) in HSE06-D3(BJ), 0.26 eV (47%) in rev-vdW-DF2, 0.28 eV (51%) in RPBE. Of 9 differences over 0.3 eV between those cases, r²SCAN+rVV10 had the right sign in 8, and was off by 0.39 eV (72%) on average. The references are all one laboratory's, from growth that may not have reached equilibrium, and no compound was checked. RPBE has no dispersion term, so can put a state that dispersion binds, as it does a large adsorbed molecule, far too high. The methods' agreement is therefore also counted without it. "], "members": [{"member": "Cl", "r²SCAN+rVV10": -0.68, "HSE06-D3(BJ)": -0.74, "rev-vdW-DF2": -0.6, "RPBE": -0.61, "ωB97M-V": -0.76}, {"member": "H", "r²SCAN+rVV10": -0.42, "HSE06-D3(BJ)": -0.46, "rev-vdW-DF2": -0.36, "RPBE": -0.34, "ωB97M-V": -0.46}], "agreement": {"margin": 0.03, "all methods but RPBE": {"on_each_member's_sign": {"agree": 2, "disagree": 0}, "on_each_pair's_order": {"agree": 1, "disagree": 0}}, "all methods": {"on_each_member's_sign": {"agree": 2, "disagree": 0}, "on_each_pair's_order": {"agree": 1, "disagree": 0}}, "HSE06-D3(BJ) against r²SCAN+rVV10": {"on_each_member's_sign": {"agree": 2, "disagree": 0}, "on_each_pair's_order": {"agree": 1, "disagree": 0}, "mean_difference": -0.05, "mean_absolute_difference_as_percent_of_the_mean_size": 9.1, "mean_absolute_difference_in_changes_between_members_as_percent_of_their_mean_size": 7.7}, "rev-vdW-DF2 against r²SCAN+rVV10": {"on_each_member's_sign": {"agree": 2, "disagree": 0}, "on_each_pair's_order": {"agree": 1, "disagree": 0}, "mean_difference": 0.07, "mean_absolute_difference_as_percent_of_the_mean_size": 12.7, "mean_absolute_difference_in_changes_between_members_as_percent_of_their_mean_size": 7.7}, "ωB97M-V against r²SCAN+rVV10": {"on_each_member's_sign": {"agree": 2, "disagree": 0}, "on_each_pair's_order": {"agree": 1, "disagree": 0}, "mean_difference": -0.06, "mean_absolute_difference_as_percent_of_the_mean_size": 10.9, "mean_absolute_difference_in_changes_between_members_as_percent_of_their_mean_size": 15.4}, "RPBE against r²SCAN+rVV10": {"on_each_member's_sign": {"agree": 2, "disagree": 0}, "on_each_pair's_order": {"agree": 1, "disagree": 0}, "mean_difference": 0.075, "mean_absolute_difference_as_percent_of_the_mean_size": 13.6, "mean_absolute_difference_in_changes_between_members_as_percent_of_their_mean_size": 3.8}}}]}